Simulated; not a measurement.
{"formula": "KSrCeCl6", "space_group": "P-31c", "property": "magnetic ground state among collinear orders", "method": {"name": "r²SCAN+U (U = 1 eV on Ce)", "program": "dft", "known_error": "On oxides and halides of Ce and uranium we have tested it on only two measured magnets, which are too few to give its error."}, "notes": ["The moments are spins alone, and a site's is that within a sphere whose radius is about 0.4 of its atom's shortest bond.", "This is the lowest state found from seven collinear starts.", "The electrons with a U may settle in several states, and this is the lowest that a search found in this cell. The moment on Ce is the spin alone, without the orbital moment, which opposes the spin and is usually larger.", "In our tests on UO₂, CeO₂ and CeF₃, the gap in r²SCAN+U was about 1 to 3 eV too narrow (against the measured gaps in Chen and Kaltsoyannis, J. Phys. Chem. C 126, 11426, 2022; Lukens et al., Chemical Science, 2023; and Itoh et al., Journal of Luminescence, 2009)."], "caution": "Some of these results are doubtful; see the notes after them.", "values": {"magnetic_order": "ferromagnetic", "kind_of_order_is_decided_in_this_method": false, "net_moment_μB_per_formula_unit": 1.0, "magnetisation_T": 0.038, "site_moments_μB": {"Ce": 0.99}}, "structure": {"cell": {"a": 7.466, "c": 12.858}, "sites": [["K", "2b", 0, 0, 0], ["Sr", "2c", "1/3", "2/3", 0.25], ["Ce", "2d", "2/3", "1/3", 0.25], ["Cl", "12i", 0.0125, 0.3666, 0.6318]], "relaxed_in": "r²SCAN+U (U = 1 eV on Ce)", "starting_structure": "a calculated one from the Alexandria database"}, "ground_state": {"method": "r²SCAN+U", "program": "dft", "energy_above_hull_meV_per_atom": 52}, "notes_on_the_results": {"notes": ["The magnetic order is undecided, since the lowest states are too close to rank with confidence. One of them has opposed spins and no net moment, and the values are for another. The spins lie 7.5 Å or more apart and hardly couple, so they would be paramagnetic at all but the lowest temperatures."]}}